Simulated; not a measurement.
{"title": "On fluorinated α-Al₂O₃(0001), with 10.2 F per nm², one Al atom takes 2 acnac in exchange for the surface's halide", "sort": "ligand exchange", "process": "A model of a step in thermal atomic layer etching. Materials and reagents are varied systematically, so this pair needn't be a known or workable etch.", "surface": "fluorinated α-Al₂O₃(0001), with 10.2 F per nm². The reacting atom is one of the top Al atoms, chosen for its bonds to F. As prepared it has 2 O and 2 F as neighbours, of which 1 F is terminal. But the starting surface here is a rebuilt form that a search found, 0.97 eV below the prepared one in r²SCAN+rVV10, in which the Al atom has moved 5.5 Å and has 3 F and 3 O as neighbours.", "notation": "Each energy is that of its equation's right side less the left, so it's negative where energy is released. What isn't in square brackets is a gas. acnac is 4-iminopent-2-en-2-olate.", "series": [{"series": "On fluorides and fluorinated surfaces, a metal atom takes 2 acnac in exchange for the surface's halide", "what_changes": "the surface", "here": "fluorinated α-Al₂O₃(0001), with 10.2 F per nm²"}, {"series": "On fluorinated α-Al₂O₃(0001), with 10.2 F per nm², one Al atom takes 2 of an anionic ligand in exchange for the surface's halide", "what_changes": "the ligand", "here": "acnac"}, {"series": "On fluorinated α-Al₂O₃(0001), with 10.2 F per nm², one Al atom takes one acnac after another", "what_changes": "their number", "here": 2}], "method": {"slab": "The slab was cut from the bulk crystal, with 4 Al–O₃–Al layers, of which the lowest is held. Some of the top layer's O were each exchanged for two F, at places that were sought with the learned potential PET-MAD and ranked in r²SCAN+rVV10. Its back has the same ending, which is held too. For this record DFT relaxed all but the 42 held atoms of the slab's 154 (Al₅₆O₇₀F₂₈), in a periodic cell of 12.58 by 12.58 Å at 120° (1.37 nm²) that is 30 Å high.", "dft": "Plane-wave PAW DFT in our DFT code, with a cutoff of 570 eV (around which the plane waves fade out), the Γ point alone, Gaussian smearing of 0.02 eV and a dipole correction. Each gas is one molecule in a box, at the same cutoff. Structures were converged on r²SCAN+rVV10's own forces, to 0.03 eV/Å unless a doubt says otherwise, by our optimiser, in which a learned potential only chooses the next point. Each energy is then a single point with a search for lower electronic states, magnetic ones included. The values in HSE06-D3(BJ), rev-vdW-DF2, RPBE and ωB97M-V are such single points on r²SCAN+rVV10's structures, and not those methods' own minima or saddles. RPBE has no dispersion term, so can put a state that dispersion binds, as it does a large adsorbed molecule, far too high.", "search": "Each changed surface was searched with the potential PET-MAD-S 1.6, learned from r²SCAN without spin, with D3(BJ) added, in 432 to 672 relaxations from random starts, short hot dynamics, ligands placed anew and hops of anions. Only forms in which every ligand is whole and bonded to the reacting atom, and no other metal atom has moved by over 1.6 Å, were counted. Those counts include a deeper search, from new starts and with more moves of anions, for the starting surface, the surface with 1 acnac on its Al atom and 1 F fewer, the surface with 2 acnac on its Al atom and 2 F fewer and the surface without its Al atom and 3 F. The prepared surface stays the start unless DFT puts another form over 0.1 eV lower. A further search began from a form of the state before that DFT had relaxed. The vacancy was also searched without the limit on moves, which found nothing over 0.1 eV below the given form. More starts were then made from these states' forms and their relatives' (with other ligands, or more or fewer, on this slab or a like one), and most were first relaxed and ranked with a second learned potential. Such a start led DFT to the given form of [the starting surface] and [the surface without its Al atom and 3 F]. This record's counts and times leave out that ranking, and the starts that weren't kept. Molecules' shapes and spins were searched with the learned potential OrbMol-v2. DFT relaxed the lowest one or few of each, and its own lowest is given. A lower form may exist."}, "known_errors": ["This sort missed our check against the temperatures at which chlorosilanes and TiCl₄ begin to etch fluoride powders, which tests only an order. Over 17 cases, the energy of an atom's whole removal from one flat face in r²SCAN+rVV10 put 28 of 38 like pairs (74%) in the measured order, where the mark was 75% and chance gives 50%. Those cases rest on seven slabs, and no other ligand or sort of surface was tested.", "A search with twice the effort and another seed led DFT to a form of one of the changed surfaces over 0.1 eV lower in 11 of 46 repeated cases (by up to 1.33 eV). Those repeats were made without any deeper search. On halides, slabs with 1.5 to 2.1 times the atoms changed 12 cases' energies by 0.076 eV on average (2.1% of their mean size), and by at most 0.22. VASP, on the same structures and where it found the same total moments, changed 26 cases' energies by 0.035 eV on average (1.3% of their mean size), and by at most 0.18. A finer k-mesh changed 24 cases' energies by 0.007 eV on average (0.2% of their mean size), and by at most 0.08.", "With two or more ligands on the atom, one search alone can miss a far lower form. ", "Molecules and crystals passed our check of the changes between like cases, against measured or tabulated enthalpies, which include the vibrations that these energies lack. r²SCAN+rVV10's mean errors, with their shares of the enthalpies' mean size, were 0.17 eV (5%) for 19 sublimations of halides, 0.10 eV (9%) for 13 gaseous dimers and adducts, 0.31 eV (33%) for 9 gas reactions that each exchange two to four F for Cl (half of it from InF₃ alone) and 0.33 eV (35%) for 4 reactions that form gaseous acetylacetonates. In the first two groups its values mostly lie above the enthalpies. On r²SCAN+rVV10's structures the four shares were 4, 8, 50 and 52% in HSE06-D3(BJ); 11, 10, 39 and 46% in rev-vdW-DF2; 43, 42, 41 and 53% in RPBE; 4, 5, 35 and 24% in ωB97M-V.", "Energies are electronic ones, extrapolated to no smearing, with no zero-point, thermal or entropy terms and no spin–orbit coupling. They hold for this slab and coverage, and the slab's size wasn't varied for this case.", "These are differences between minima. No barrier was calculated, nor any decomposition of the ligands, and each gas is the one written molecule, though some would condense or form larger ones."], "values": [{"quantity": "energy to take up the last ligand from its acid", "definition": "[the surface with 1 acnac on its Al atom and 1 F fewer] + Hacnac → [the surface with 2 acnac on its Al atom and 2 F fewer] + HF", "eV": {"r²SCAN+rVV10": -0.47, "HSE06-D3(BJ)": -0.59, "rev-vdW-DF2": -0.39, "RPBE": 0.55, "ωB97M-V": -0.6}, "agreement": "The 4 methods with dispersion agree on the sign, and span 0.21 eV, or 45% of r²SCAN+rVV10's value. RPBE, without dispersion, has the opposite sign to r²SCAN+rVV10."}, {"quantity": "energy for the atom to leave with its ligands", "definition": "[the surface with 2 acnac on its Al atom and 2 F fewer] → [the surface without its Al atom and 3 F] + AlF(acnac)₂", "eV": {"r²SCAN+rVV10": 5.7, "HSE06-D3(BJ)": 5.79, "rev-vdW-DF2": 5.13, "RPBE": 2.87, "ωB97M-V": 5.77}, "agreement": "The 4 methods with dispersion agree on the sign, and span 0.66 eV, or 12% of r²SCAN+rVV10's value. RPBE, without dispersion, has the same sign as r²SCAN+rVV10."}, {"quantity": "energy for the atom to leave as its plain halide", "definition": "[the starting surface] → [the surface without its Al atom and 3 F] + AlF₃", "eV": {"r²SCAN+rVV10": 4.46, "HSE06-D3(BJ)": 4.29, "rev-vdW-DF2": 3.89, "RPBE": 2.86, "ωB97M-V": 4.3}, "agreement": "The 4 methods with dispersion agree on the sign, and span 0.57 eV, or 13% of r²SCAN+rVV10's value. RPBE, without dispersion, has the same sign as r²SCAN+rVV10."}, {"quantity": "energy of the whole removal from this site", "definition": "[the starting surface] + 2 Hacnac → [the surface without its Al atom and 3 F] + AlF(acnac)₂ + 2 HF", "eV": {"r²SCAN+rVV10": 3.56, "HSE06-D3(BJ)": 3.38, "rev-vdW-DF2": 3.2, "RPBE": 2.56, "ωB97M-V": 3.4}, "agreement": "The 4 methods with dispersion agree on the sign, and span 0.36 eV, or 10% of r²SCAN+rVV10's value. RPBE, without dispersion, has the same sign as r²SCAN+rVV10."}], "notes": ["With 2 acnac, 1 of the surface's own F has gone to a new site, and that state's energy includes this, on which the methods can differ much."], "states": {"about": "All of these are r²SCAN+rVV10's, unless a key names another method. An atom's number is its place in the cell, and a bonded neighbour is any atom within about 1.3 times the sum of the covalent radii. A slab's gap and edges are those of the whole thin slab at its k-points, surface states and underside included, so they aren't the material's own. Where a molecule has no bound empty level, its LUMO is a state of its box. The dipole is the whole cell's, and is positive where its positive end is on top. Numbers differ from state to state. Positions are those of the reacting atom, its ligands and their bonded neighbours, or of the atoms around a vacancy, with the vacuum along +z.", "each": [{"state": "the starting surface", "formula": "Al₅₆O₇₀F₂₈", "other_starts_relaxed_by_dft_lie_higher_by_eV": [0.2, 0.27, 0.4, 0.97], "bonded_neighbours_Å": {"Al144": "F136 1.73, F149 1.85, F150 1.91, O127 1.89, O125 1.92, O121 1.93"}, "bonds_that_tie_it_to_the_surface_Å": {"Al144": [1.73, 1.85, 1.89, 1.91, 1.92, 1.93]}, "bader_charges_e": {"Al144": 2.62}, "gap_eV": {"r²SCAN+rVV10": 5.84, "HSE06-D3(BJ)": 6.89}, "band_edges_from_the_vacuum_eV": {"r²SCAN+rVV10": {"highest_filled": -8.89, "lowest_empty": -3.05}, "HSE06-D3(BJ)": {"highest_filled": -9.8, "lowest_empty": -2.9}}, "dipole_e_Å": 0.89, "positions_Å": "O121 10.51 3.51 14.92; O125 9.64 1.13 14.73; O127 12.09 1.51 14.76; F136 9.49 2.67 16.96; Al144 10.77 1.96 16.04; F149 10.54 0.27 16.77; F150 12.40 2.51 16.88"}, {"state": "the surface with 1 acnac on its Al atom and 1 F fewer", "formula": "Al₅₆C₅H₈NO₇₁F₂₇", "other_starts_relaxed_by_dft_lie_higher_by_eV": [0.23, 0.23, 0.33, 0.47, 1.44, 1.47, 1.5, 1.5], "bonded_neighbours_Å": {"Al144": "F136 1.75, F151 1.93, O127 1.84, O154 1.88, O121 1.91, O125 1.95"}, "bonds_that_tie_it_to_the_surface_Å": {"Al144": [1.75, 1.84, 1.91, 1.93, 1.95]}, "ligands'_bonds_to_metal_atoms_Å": ["acnac: O154–Al144 1.88, O154–Al145 2.00, N160–Al145 1.88"], "rise_from_its_starting_place_Å": -0.02, "bader_charges_e": {"Al144": 2.61, "O154": -1.44, "N160": -1.48, "sum over the ligands": -0.8}, "gap_eV": {"r²SCAN+rVV10": 3.94, "HSE06-D3(BJ)": 4.81}, "dipole_e_Å": 2.21}, {"state": "the surface with 2 acnac on its Al atom and 2 F fewer", "formula": "Al₅₆C₁₀H₁₆N₂O₇₂F₂₆", "other_starts_relaxed_by_dft_lie_higher_by_eV": [0.21, 0.34, 0.36, 2.47, 2.48, 2.55, 2.61], "bonded_neighbours_Å": {"Al143": "F150 1.73, O127 1.85, O153 1.89, O121 1.90, O125 1.95, O168 1.96"}, "bonds_that_tie_it_to_the_surface_Å": {"Al143": [1.73, 1.85, 1.9, 1.95]}, "ligands'_bonds_to_metal_atoms_Å": ["acnac: O153–Al140 1.96, O153–Al143 1.89, N159–Al140 1.90", "acnac: O168–Al143 1.96, O168–Al144 1.95, N174–Al144 1.89"], "rise_from_its_starting_place_Å": -0.01, "bader_charges_e": {"Al143": 2.61, "O153": -1.45, "N159": -1.45, "O168": -1.43, "N174": -1.47, "sum over the ligands": -1.65}, "gap_eV": {"r²SCAN+rVV10": 3.73, "HSE06-D3(BJ)": 4.59}, "band_edges_from_the_vacuum_eV": {"r²SCAN+rVV10": {"highest_filled": -6.13, "lowest_empty": -2.4}, "HSE06-D3(BJ)": {"highest_filled": -6.63, "lowest_empty": -2.04}}, "dipole_e_Å": 2.96, "positions_Å": "O121 10.53 3.53 14.93; O125 9.66 1.12 14.86; O127 12.17 1.50 14.76; Al140 8.91 4.03 15.67; Al143 10.93 2.03 16.03; Al144 13.72 1.41 15.78; F150 11.07 0.51 16.85; O153 9.56 2.82 17.07; C154 9.03 2.61 18.28; C155 9.43 1.38 18.99; C156 8.20 3.54 18.84; C157 7.92 4.82 18.28; C158 7.15 5.80 19.09; N159 8.33 5.15 17.08; H160 9.19 0.48 18.41; H161 10.51 1.35 19.13; H162 8.95 1.34 19.97; H163 7.81 3.32 19.82; H164 6.09 5.70 18.81; H165 7.25 5.63 20.16; H166 7.44 6.83 18.83; H167 8.09 6.12 16.86; O168 12.60 2.60 16.86; C169 12.93 3.14 18.03; C170 12.18 4.37 18.42; C171 13.89 2.59 18.82; C172 14.52 1.34 18.56; C173 15.33 0.72 19.65; N174 14.41 0.74 17.41; H175 12.28 5.13 17.65; H176 11.11 4.16 18.52; H177 12.55 4.77 19.35; H178 14.11 3.08 19.76; H179 16.21 1.35 19.84; H180 14.76 0.69 20.58; H181 15.67 -0.28 19.39; H182 14.83 -0.19 17.40"}, {"state": "Hacnac", "formula": "C₅H₉NO", "bonded_neighbours_Å": {"H1": "N8 1.02"}, "bader_charges_e": {"H1": 0.51, "O2": -1.21, "N8": -1.28}}, {"state": "HF", "formula": "HF", "bonded_neighbours_Å": {"H1": "F2 0.92"}, "bader_charges_e": {"H1": 0.72, "F2": -0.72}}, {"state": "the surface without its Al atom and 3 F", "formula": "Al₅₅O₇₀F₂₅", "other_starts_relaxed_by_dft_lie_higher_by_eV": [0.55, 0.56, 0.66, 0.76, 0.76, 0.93], "bonded_neighbours_Å": {"O125": "Al143 1.69, Al119 1.81, Al106 1.92", "O127": "Al144 1.74, Al113 1.78, Al106 1.87", "O121": "Al141 1.74, Al117 1.78, Al106 1.86", "Al141": "F147 1.64, F134 1.88, O133 1.74, O121 1.74", "Al143": "O125 1.69, O120 1.70, O129 1.71", "F148": "Al144 1.64", "Al119": "O133 1.77, O125 1.81, O88 1.90, O101 1.94, O98 2.00, F136 1.81", "F136": "Al119 1.81, Al110 1.83"}, "gap_eV": {"r²SCAN+rVV10": 5.66, "HSE06-D3(BJ)": 6.65}, "dipole_e_Å": 0.97, "positions_Å": "Al119 8.04 1.61 13.92; O121 10.47 3.60 14.77; O125 9.54 1.13 14.81; O127 12.18 1.55 14.78; F136 6.96 0.37 14.67; Al141 8.96 3.99 15.53; Al143 9.84 -0.53 15.00; F148 13.44 2.67 17.14"}, {"state": "AlF(acnac)₂", "formula": "AlC₁₀H₁₆N₂O₂F", "other_starts_relaxed_by_dft_lie_higher_by_eV": [0.16], "bonded_neighbours_Å": {"Al1": "F2 1.68, O18 1.88, O3 1.89, N9 1.91, N24 1.91"}, "bader_charges_e": {"Al1": 2.59, "F2": -0.89, "O3": -1.34, "N9": -1.43, "O18": -1.34, "N24": -1.43}, "homo_lumo_gap_eV": {"r²SCAN+rVV10": 3.5, "HSE06-D3(BJ)": 4.29}, "positions_Å": "Al1 11.15 9.65 7.93; F2 11.58 9.09 6.41; O3 9.51 8.74 8.06; C4 8.31 9.14 7.83; C5 7.27 8.07 7.79; C6 7.97 10.47 7.64; C7 8.91 11.51 7.71; C8 8.44 12.93 7.53; N9 10.19 11.30 7.91; H10 7.27 7.53 8.74; H11 6.27 8.46 7.60; H12 7.53 7.34 7.01; H13 6.93 10.72 7.46; H14 8.88 13.57 8.29; H15 8.77 13.30 6.56; H16 7.35 13.01 7.58; H17 10.74 12.15 7.94; O18 12.68 10.71 8.22; C19 13.76 10.46 8.86; C20 14.88 11.44 8.66; C21 13.92 9.37 9.71; C22 12.90 8.44 9.96; C23 13.15 7.32 10.91; N24 11.72 8.52 9.36; H25 14.53 12.44 8.94; H26 15.76 11.19 9.25; H27 15.14 11.47 7.60; H28 14.86 9.24 10.22; H29 12.27 7.12 11.52; H30 13.37 6.41 10.35; H31 14.00 7.52 11.57; H32 11.08 7.79 9.65"}, {"state": "AlF₃", "formula": "AlF₃", "bonded_neighbours_Å": {"Al1": "F4 1.63, F3 1.63, F2 1.63"}, "bader_charges_e": {"Al1": 2.6, "F4": -0.87}}]}, "run_times": ["r²SCAN+rVV10 relaxation in our DFT code, with the learned potential PET-MAD choosing the steps, 38 runs (150 to 182 atoms): 47 to 509 s each on 16 vCPUs (AMD EPYC, AMD EPYC 9755, Intel Xeon, Intel Xeon 6975P-C).", "r²SCAN+rVV10 single point in our DFT code, with a search for lower electronic states, 37 runs (150 to 182 atoms): 54 to 304 s each on 16 vCPUs (AMD EPYC, AMD EPYC 9755, Intel Xeon, Intel Xeon 6975P-C, Intel Xeon Platinum 8488C).", "search for low forms with the learned potential PET-MAD and D3(BJ), 12 runs (150 to 182 atoms): 1,154 to 7,473 s each on 16 vCPUs (AMD EPYC, Intel Xeon).", "search for low forms with the learned potential PET-MAD and D3(BJ), 2 runs (154 atoms): 2,964 to 3,187 s each on 32 vCPUs (AMD EPYC, Intel Xeon).", "rev-vdW-DF2 single point in our DFT code, with a search for lower electronic states, 5 runs (150 to 182 atoms): 78 to 190 s each on 16 vCPUs (AMD EPYC 9755, Intel Xeon).", "RPBE single point in our DFT code, with a search for lower electronic states, 5 runs (150 to 182 atoms): 55 to 79 s each on 16 vCPUs (AMD EPYC, AMD EPYC 9755, Intel Xeon).", "HSE06-D3(BJ) single point in our DFT code, with a search for lower electronic states, 5 runs (150 to 182 atoms): 13 to 21 s each on one H100.", "ωB97M-V single point in our DFT code, with a search for lower electronic states, 5 runs (150 to 182 atoms): 32 to 49 s each on one H100.", "search for a molecule's low forms with the learned potential OrbMol-v2, 4 runs (2 to 32 atoms): 16 to 165 s each on 8 vCPUs (AMD EPYC, Intel Xeon).", "r²SCAN+rVV10 relaxation of a molecule in our DFT code, with the learned potential OrbMol-v2 choosing the steps, 5 runs (2 to 32 atoms): 12 to 297 s each on 16 vCPUs (AMD EPYC, Intel Xeon).", "r²SCAN+rVV10 single point of a molecule in our DFT code, with a search for lower electronic states, 3 runs (2 to 16 atoms): 29 to 53 s each on 8 vCPUs (AMD EPYC).", "rev-vdW-DF2 single point of a molecule in our DFT code, with a search for lower electronic states, 3 runs (2 to 16 atoms): 18 to 33 s each on 8 vCPUs (AMD EPYC).", "RPBE single point of a molecule in our DFT code, with a search for lower electronic states, 3 runs (2 to 16 atoms): 9 to 18 s each on 8 vCPUs (AMD EPYC).", "HSE06-D3(BJ) single point of a molecule in our DFT code, with a search for lower electronic states (16 atoms): 19 s on one H200.", "ωB97M-V single point of a molecule in our DFT code, with a search for lower electronic states (16 atoms): 20 s on one H200.", "HSE06-D3(BJ) single point of a molecule in our DFT code, with a search for lower electronic states, 2 runs (2 to 4 atoms): 19 to 20 s each on 8 vCPUs (AMD EPYC).", "ωB97M-V single point of a molecule in our DFT code, with a search for lower electronic states, 2 runs (2 to 4 atoms): 63 to 66 s each on 8 vCPUs (AMD EPYC).", "r²SCAN+rVV10 single point of a molecule in our DFT code, with a search for lower electronic states, 2 runs (32 atoms): 74 to 81 s each on 16 vCPUs (AMD EPYC).", "rev-vdW-DF2 single point of a molecule in our DFT code, with a search for lower electronic states (32 atoms): 97 s on 16 vCPUs (Intel Xeon).", "RPBE single point of a molecule in our DFT code, with a search for lower electronic states (32 atoms): 41 s on 16 vCPUs (Intel Xeon).", "HSE06-D3(BJ) single point of a molecule in our DFT code, with a search for lower electronic states (32 atoms): 14 s on one H100.", "ωB97M-V single point of a molecule in our DFT code, with a search for lower electronic states (32 atoms): 28 s on one H100."]}